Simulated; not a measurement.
{"formula": "Pd12Pt3Zn", "space_group": "P4/mmm", "property": "relaxed structure and formation energy", "method": {"name": "r²SCAN", "program": "dft", "known_error": "On alloys and other crystals with few anions or none in our tests, it missed measured formation enthalpies by 0.05 eV per atom and volumes by 1.5% on average. Its competing phases and elements may have used any of our builds. Put on one zero, their energies agreed within 0.13 meV per atom in nine of ten, but about one magnetic run in fifty ended in another state."}, "notes": ["A learned potential took the relaxation's first steps, and DFT finished it. No distortion of lower symmetry was looked for, except any that an order of spins or orbitals brings, so the crystal may be unstable against one.", "The values with spin–orbit coupling rest on a further run, with no atom moved and the spins started along c. All the others leave it out.", "The hull is built from a list of measured and predicted phases of these elements, in the same method. Most of those were relaxed by a learned potential and then loosely by DFT, which in a few left the potential's cell as it was.", "In our tests the cohesive energies of 22 transition metals missed by 0.4 eV per atom on average, and a compound carries its elements' errors in proportion.", "The states at the Fermi level are averaged over about 0.1 eV.", "A label such as Pd1 counts that element's sites, in the structure's order.", "The formation energy is relative to fcc Pd (ferromagnetic in r²SCAN, unlike the real metal; the moments lower that metal by about 10 meV per Pd atom), fcc Pt and hcp Zn.", "Our list of phases has no other structure of this formula, so none was compared.", "The magnetic orders were compared without spin–orbit coupling, which is strong on Pt, and can change which is lowest."], "caution": "Some of these results are doubtful; see the notes after them.", "values": {"formation_energy_eV_per_atom": -0.101, "energy_above_hull_meV_per_atom": 13, "cohesive_energy_eV_per_atom": 4.33, "band_gap_eV": 0.0, "states_at_fermi_level_per_eV_per_atom": 1.45, "unenhanced_sommerfeld_coefficient_mJ_per_K2_per_mol_of_atoms": 3.42, "density_g_per_cm3": 13.45, "volume_Å3_per_atom": 14.88, "magnetic_order": "ferromagnetic", "kind_of_order_is_decided_in_this_method": false, "net_moment_μB_per_formula_unit": 3.96, "formation_energy_with_spin_orbit_eV_per_atom": -0.106, "band_gap_with_spin_orbit_eV": 0.0, "states_at_fermi_level_with_spin_orbit_per_eV_per_atom": 1.42, "dimensions_of_bonding": 3, "is_polar": false, "nearest_neighbours_Å": {"Pd–Pd": 2.72, "Pd–Zn": 2.72, "Pd–Pt": 2.76}, "neighbours": {"Pd1, Pd3 and Pd4": "4 Pt at 2.76 to 2.77 Å and 8 Pd at 2.76 to 2.78 Å [cuboctahedron]", "Pd2": "8 Pd at 2.72 Å and 4 Zn at 2.76 Å [cuboctahedron]", "Pd5": "8 Pd (2 at 2.72, 4 at 2.76 and 2 at 2.77 Å), 2 Zn at 2.72 Å and 2 Pt at 2.79 Å [cuboctahedron]", "Pt1 and Pt2": "12 Pd at 2.76 to 2.79 Å [cuboctahedron]", "Zn": "12 Pd (8 at 2.72 and 4 at 2.76 Å) [cuboctahedron]"}, "shortest_distances_of_other_pairs_Å": {"Pt–Pt": 3.9, "Zn–Zn": 3.9, "Pt–Zn": 3.9}, "lowest_mixture_of_other_formulas": [{"formula": "Pd3Pt", "space_group": "Cmmm", "share_of_atoms": 0.5, "formation_energy_eV_per_atom": -0.026, "structure_is_by_analogy": true}, {"formula": "Pd6PtZn", "space_group": "Fm-3m", "share_of_atoms": 0.5, "formation_energy_eV_per_atom": -0.2, "structure_is_by_analogy": true}], "energy_above_that_mixture_meV_per_atom": 13}, "structure": {"cell": {"a": 3.9, "c": 15.653}, "sites": [["Pd", "1a", 0, 0, 0], ["Pd", "1b", 0, 0, 0.5], ["Pd", "2g", 0, 0, 0.2527], ["Pd", "4i", 0, 0.5, 0.1257], ["Pd", "4i", 0, 0.5, 0.3785], ["Pt", "1c", 0.5, 0.5, 0], ["Pt", "2h", 0.5, 0.5, 0.2506], ["Zn", "1d", 0.5, 0.5, 0.5]], "relaxed_in": "r²SCAN", "before_relaxation": {"source": "a calculated one from the Alexandria database", "space_group": "P4/mmm", "cell": {"a": 3.935, "c": 15.798}, "sites": [["Pd", "1a", 0, 0, 0], ["Pd", "1b", 0, 0, 0.5], ["Pd", "2g", 0, 0, 0.2524], ["Pd", "4i", 0, 0.5, 0.1254], ["Pd", "4i", 0, 0.5, 0.3779], ["Pt", "1c", 0.5, 0.5, 0], ["Pt", "2h", 0.5, 0.5, 0.2502], ["Zn", "1d", 0.5, 0.5, 0.5]]}}, "notes_on_the_results": {"notes": ["The relaxed crystal is itself among the listed phases, one from Alexandria.", "The magnetic order is undecided, since the lowest states are too close to rank with confidence. DFT often gives a metal weak moments that the real one lacks, so this one's may not be real.", "Spin–orbit coupling takes its largest spin moment from 0.37 to 0.14 μB."]}, "run_times": {"relaxation_and_ground_state": ["The learned potential PET-MAD, first guess at the structure, which DFT may not use (16 atoms): 9 s on 4 vCPUs (AMD EPYC).", "r²SCAN single point, 11 runs (16 atoms): from 19 s (32 k-points, spin-polarised) to 78 s (196 k-points, spin-polarised, light settings) on 4 vCPUs (Intel Xeon), summing to 8.6 min.", "r²SCAN single point, 5 runs: from 36 s (32 atoms, 98 k-points, spin-polarised, light settings) to 3.5 min (32 atoms, 576 k-points, spin-polarised) on 16 vCPUs, summing to 6.6 min.", "r²SCAN relaxation, 6 runs: from 17 s (16 atoms, 196 k-points, spin-polarised, 4 steps) to 3.3 min (32 atoms, 576 k-points, spin-polarised, 5 steps) on 16 vCPUs, summing to 7.3 min.", "r²SCAN single point with band energies (16 atoms, 1,152 k-points, bands at 111 k-points, spin-polarised): 2.0 min on 16 vCPUs (Intel Xeon).", "r²SCAN single point with density of states (16 atoms, 98 k-points, 784-point k-mesh for the density of states, spin-polarised): 30 s on 16 vCPUs (Intel Xeon).", "r²SCAN+SOC single point with density of states (16 atoms, 98 k-points, 784-point k-mesh for the density of states): 3.4 min on 16 vCPUs (Intel Xeon).", "Together these used 5.8 vCPU-hours."]}}